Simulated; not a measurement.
{"formula": "(N2H6)(AsF3)F2", "space_group": "Ama2", "property": "band gap", "method": {"name": "HSE06, without phonons or spin–orbit coupling, but for the values that name the coupling", "program": "dft", "known_error": "In our tests on crystals of molecules or rare-gas atoms, HSE06's gap was 2 to 4.6 eV narrower than our G₀W₀'s and 3.8 narrower than one measured band gap, though 0.3 above one edge of absorption."}, "notes": ["Coordinates of k are in the reciprocal axes of the conventional cell."], "values": {"band_gap_eV": 6.66, "gap_type": "indirect", "valence_top_at": "zone-boundary point k = (0.5, 0.5, 0.5)", "conduction_bottom_at": "zone-boundary point k = (0, 1, 0)", "least_direct_gap_eV": 6.87, "least_direct_gap_at": "zone-boundary point k = (0, 1, 0)", "band_gap_with_spin_orbit_eV": 6.65}, "structure": {"cell": {"a": 14.703, "b": 7.925, "c": 4.274}, "sites": [["As", "4b", 0.25, 0.2504, 0], ["N", "8c", 0.0489, 0.0046, 0.2285], ["H", "8c", 0.0675, 0.1328, 0.2291], ["H", "8c", 0.0714, 0.4415, 0.9327], ["H", "8c", 0.0726, 0.4415, 0.5265], ["F", "4b", 0.25, 0.4353, 0.7692], ["F", "8c", 0.0865, 0.3318, 0.2242], ["F", "8c", 0.1662, 0.1564, 0.7657]], "relaxed_in": "r²SCAN+rVV10", "starting_structure": "a measured one from the Crystallography Open Database"}, "ground_state": {"method": "r²SCAN+rVV10", "program": "dft", "energy_above_hull_meV_per_atom": 90, "band_gap_eV": 5.56, "magnetic_order": "none"}, "notes_on_the_results": {"notes": ["The gap with spin–orbit coupling is HSE06's, less the 0.01 eV that the coupling takes from the gap in r²SCAN on this structure.", "The remaining notes are on the crystal's structure and ground state.", "Its volume ends 10% smaller than in the measured structure from which it began. The calculation leaves out thermal and zero-point expansion.", "The crystal's relaxation began in space group Pnn2 with 56 atoms in the primitive cell, and ended within 0.03 Å of the higher symmetry of space group Ama2."]}, "run_times": {"this_property": ["HSE06 single point with band energies (28 atoms, 30 k-points, bands at 4 k-points): 35 s on 16 vCPUs (Intel Xeon).", "r²SCAN single point (28 atoms, 48 k-points): 28 s on 4 vCPUs (Intel Xeon).", "r²SCAN single point (28 atoms, 160 k-points): 19 s on 16 vCPUs (Intel Xeon).", "r²SCAN single point with band energies, 2 runs (28 atoms, 48 k-points): 15 s (bands at 24 k-points) and 22 s (bands at 83 k-points) on 16 vCPUs (Intel Xeon).", "r²SCAN+SOC single point with band energies (28 atoms, 48 k-points, with a search for the band edges over many further k-points): 55 s on 16 vCPUs (Intel Xeon).", "Together these used 41 vCPU-minutes.", "Of these, the runs added for a study of the band edges with spin–orbit coupling (methods run: r²SCAN, r²SCAN+SOC) used 31 vCPU-minutes.", "A calculation may also rest on runs that weren't added for it."]}}